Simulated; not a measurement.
{"formula": "Ba2Ca2Bi2Se", "space_group": "I4/mmm", "property": "band gap", "method": {"name": "HSE06, without phonons or spin–orbit coupling, but for the values that name the coupling", "program": "dft", "known_error": "In our tests on 56 compounds of Tl, Pb or Bi, HSE06 without spin–orbit coupling missed the measured gap by 0.5 eV on average, and was usually too wide."}, "notes": ["HSE06's band edges were sought on its k-mesh, at points where the ground state's bands lie at or near their edges, and where its own levels pointed to a narrower gap. So a place that symmetry doesn't fix is usually taken from those bands, and is only rough.", "The change that spin–orbit coupling makes to the gap is from HSE06 made self-consistent with it.", "The gap with the coupling is the one to compare with measurement.", "In our tests on 16 gaps under 4 eV, HSE06 with the coupling was 0.2 eV narrower than measured on average, and it can be 1 eV narrower in an ionic crystal.", "Coordinates of k are in the reciprocal axes of the conventional cell.", "The remaining notes are on the crystal's structure and ground state.", "The ground state's two gaps alone don't show whether spin–orbit coupling has inverted the bands."], "caution": "Some of these results are doubtful; see the notes after them.", "structure": {"cell": {"a": 5.377, "c": 18.264}, "sites": [["Ba", "4e", 0, 0, 0.1759], ["Ca", "4c", 0, 0.5, 0], ["Bi", "4e", 0, 0, 0.3734], ["Se", "2a", 0, 0, 0]], "relaxed_in": "r²SCAN+rVV10", "starting_structure": "a calculated one from the Alexandria database"}, "values": {"band_gap_eV": 0.94, "gap_type": "indirect", "valence_top_at": "near k = (0.1, 0, 0)", "conduction_bottom_at": "zone-boundary point k = (0, 0, 1)", "least_direct_gap_eV": 0.99, "least_direct_gap_at": "zone-boundary point k = (0, 0, 1)", "band_gap_with_spin_orbit_eV": 0.43, "gap_type_with_spin_orbit": "direct, or nearly so", "least_direct_gap_with_spin_orbit_eV": 0.43}, "ground_state": {"method": "r²SCAN+rVV10", "program": "dft", "energy_above_hull_meV_per_atom": 34, "band_gap_eV": 0.74, "band_gap_with_spin_orbit_eV": 0.3, "magnetic_order": "none"}, "notes_on_the_results": {"notes": ["In so narrow a gap the coupling may have inverted the bands, which this calculation doesn't check."]}, "run_times": {"this_property": ["HSE06 single point with band energies, 2 runs (7 atoms): 14 s (32 k-points, bands at 1 k-point) and 35 s (75 k-points, bands at 2 k-points) on 16 vCPUs (AMD EPYC).", "HSE06+SOC single point with band energies, 4 runs (7 atoms, 75 k-points): from 2.0 min (bands at 2 k-points) to 2.6 min (bands at 4 k-points) on 32 vCPUs (AMD EPYC), summing to 9.6 min.", "Together these used 5.3 vCPU-hours."]}}